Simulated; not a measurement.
{"formula": "Sr3CrN3", "space_group": "P6_3/m", "property": "surface energy and work function", "of": {"face": "(1 0 -1 1)", "termination": "Sr, with Sr at 0.59 Å and N at 0.68 Å beneath it as cut"}, "method": {"name": "r²SCAN on a slab", "program": "dft", "known_error": "In our r²SCAN tests, work functions were 0.2 eV too low on average and up to 0.7 (37 faces of 16 crystals), and five elements' mean surface energies within 21% of measurement; compounds' are untested."}, "notes": ["The surface stress is rough: in our test on one face of a metal, it went from 0.8 to 1.9 N/m with the mesh and the thickness.", "The cut parts a slightly buckled plane of atoms, and a face that ends in the whole plane can have very different values.", "The cut breaks 15.1 Sr–N (2.66 to 2.94 Å) bonds per nm², for the two new faces together.", "The slab is bare and stoichiometric. A learned potential (PET-OMat) chose its cut and starting positions, from which r²SCAN relaxed it. A reconstruction may have been missed, and no other thickness was tried."], "caution": "The crystal's structure or ground state is in some doubt; see the notes after the results.", "structure": {"cell": {"a": 7.787, "c": 5.211}, "sites": [["Sr", "6h", 0.3569, 0.0832, 0.25], ["Cr", "2c", "1/3", "2/3", 0.25], ["N", "6h", 0.1224, 0.684, 0.25]], "relaxed_in": "r²SCAN", "starting_structure": "a calculated one from the Materials Project", "slab": {"atoms": 42, "thickness_A": 12.4, "surface_cell": {"a": 7.79, "b": 9.37, "gamma": 65.4}}}, "values": {"surface_energy_J_per_m2": 0.82, "work_function_eV": 2.52, "tensile_surface_stress_averaged_over_directions_N_per_m": -0.1, "outer_atoms_move_out_from_slab_middle_A": {"Sr": -0.14}}, "ground_state": {"method": "r²SCAN", "program": "dft", "energy_above_hull_meV_per_atom": 0, "magnetic_order": "none"}, "notes_on_the_results": {"notes": ["The remaining notes are on the crystal's structure and ground state.", "The ground state's bands, in r²SCAN, touch or overlap only slightly, and that functional can close a real gap."]}, "run_times": {"this_property": ["The learned potential PET-OMat, first guess at the structure, which DFT may not use (14 atoms): 8 s on 4 vCPUs (Intel Xeon).", "The learned potential PET-OMat, screening and relaxations of candidate slabs, 3 runs (at most 112 atoms): from 49 s (1 face) to 9.1 min (13 faces) on 16 vCPUs (AMD EPYC), summing to 11 min.", "r²SCAN relaxation in a fixed cell, 3 runs (cell with vacuum): from 21 s (42 atoms, 25 k-points, 4 steps) to 61 s (42 atoms, 20 k-points, 6 steps) on 16 vCPUs (AMD EPYC), summing to 1.8 min.", "r²SCAN single point, 5 runs: from 11 s (14 atoms, 637 k-points) to 67 s (42 atoms, 42 k-points, cell with vacuum) on 16 vCPUs (AMD EPYC), summing to 2.6 min.", "r²SCAN single point (14 atoms, 672 k-points): 73 s on 4 vCPUs (AMD EPYC 9R45).", "r²SCAN single point with band energies (42 atoms, 49 k-points, bands at 8 k-points, cell with vacuum): 30 s on 16 vCPUs (AMD EPYC).", "Together these used 4.5 vCPU-hours.", "These runs were for 3 cuts of its faces together."]}}